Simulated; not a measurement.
{"material": "YB₁₂ on 3C-SiC(110)", "family": "contacts to silicon carbide", "design": {"semiconductor": "3C-SiC", "face": "(110)", "contact": "YB12"}, "name": "YB₁₂ on 3C-SiC(110)", "semiconductor": "3C-SiC", "semiconductor_face": "(110)", "contact": "YB12", "contact_structure": "relaxed from COD 2310102", "contact_space_group": "Fm-3m", "spin": "none, so any magnetic order is left out", "terminating_element": null, "segregated_element": null, "method": "Periodic cells of alternating semiconductor and contact, each with two interfaces and its own orientation of the contact, which takes the strain. The learned potential PET-MAD chose each cell's endings and arrangement. Our DFT code then relaxed all but the semiconductor's middle in r²SCAN (PAW, 480 eV). A barrier joins r²SCAN's Fermi level to the bulk's HSE06 band edges through the electrostatic potential in that middle, with spin–orbit coupling in the valence edge. It and the interface energy are means of the cell's two interfaces. The interface energy is against the bulk semiconductor and the strained contact, whose strain energy is the learned potential's, at the chemical potentials given, which are in the middle of any range that is left free, and against the pure element for any added atoms. That with no reservoir has each cell at the potentials that favour it least, of those that the two crystals allow. A relaxation has settled once its forces are under 0.12 eV/Å and the next step promises under 0.03 eV, or once they are under 0.35 eV/Å and two steps have gained under 0.03 eV.", "check_against_measurements": {"summary": "This method failed its comparison with measurements on such contacts. Against 8 published barriers of cleanly laid or reacted contacts on bare 6H-SiC, it was 0.39 eV off (root mean square), and 0.18 eV too high on average. Seven more, on oxygen-covered 3C-SiC, were 0.71 eV too low. Over all 15, the difference between two contacts was 0.51 eV off, which is worse than the 0.41 eV of predicting none, and had the right sign in only 12 of 23 pairs that differ by 0.2 eV or more. Most compounds, and interface energies, are unchecked. The calculated gaps are 0.11 to 0.14 eV under the measured ones in Hara's thesis (Kyoto University). So these values are this method's, and aren't known to be a real contact's.", "properties": {}}, "notes": ["with one cell, the barrier is that of the arrangement found, and another search could give a different one", "every interface is clean and at 0 K; the search lets the outer 3 to 4 Å of each crystal mix, which for a reactive metal can take up most or all of the contact, as that may be only 11 Å thick", "the search is short and can miss the lowest arrangement, and the barriers have no image lowering or band bending", "the k-mesh is shifted to leave out the zone's centre, so states at a band's very edge aren't sampled; a negative barrier means that the Fermi level lies in the band, and its size is rough", "VASP supplied the band edges' small steps from the k-mesh to the true extrema, and the spin–orbit shift"], "electron_barrier_eV": 0.3, "hole_barrier_eV": 1.92, "hse06_band_gap_eV": 2.22, "interface_energy_J_per_m2": 2.19, "interface_energy_with_no_reservoir_J_per_m2": 2.54, "values_are": "means over the cells", "cells_without_a_result": 0, "barrier_standard_error_eV": 0.27, "barrier_standard_error_is": "from the 0.27 eV by which such a contact's cells usually scatter", "chemical_potentials_against_the_elements_eV": {"Si": -0.36, "C": -0.36, "Y": -1.74, "B": -0.14}, "cells": [{"contact_face": "(110)", "contact_strains_percent": [0.7, 0.7], "area_angstrom2": 40.2, "formula": "C48B60Si48Y4", "electron_barrier_eV": 0.3, "hole_barrier_eV": 1.92, "interface_energy_J_per_m2": 2.19, "k_mesh": [6, 4, 1], "largest_force_eV_per_angstrom": 0.125, "relaxation_settled": true, "thickest_mixed_layer_angstrom": 0.0, "contact_atoms": 64, "contact_atoms_over_3.6_angstrom_from_the_semiconductors": 38, "structure_from_the_learned_potential": {"lattice_angstrom": [[3.079, 4.354, 0.0], [-6.157, 4.354, 0.0], [-0.003, -2.189, 37.57]], "species": ["B", "B", "B", "B", "B", "B", "Y", "B", "B", "B", "B", "B", "B", "B", "B", "B", "B", "B", "B", "C", "C", "Si", "C", "Si", "Si", "Si", "C", "Si", "C", "Si", "C", "C", "C", "Si", "Si", "Si", "C", "C", "Si", "C", "Si", "C", "Si", "Si", "C", "Si", "C", "Si", "C", "Si", "C", "Si", "C", "Si", "C", "Si", "C", "Si", "C", "Si", "C", "Si", "C", "Si", "C", "Si", "C", "Si", "C", "Si", "C", "Si", "C", "Si", "C", "Si", "C", "Si", "C", "Si", "C", "Si", "C", "Si", "C", "Si", "C", "Si", "C", "Si", "C", "Si", "C", "Si", "C", "Si", "C", "C", "Si", "Si", "C", "Si", "C", "C", "Si", "C", "Si", "Si", "C", "Si", "Si", "C", "Si", "C", "C", "B", "B", "B", "B", "B", "B", "B", "B", "B", "B", "B", "B", "Y", "B", "B", "B", "B", "B", "B", "B", "B", "B", "B", "B", "B", "B", "Y", "B", "B", "B", "B", "B", "B", "B", "B", "B", "B", "B", "B", "Y", "B", "B", "B", "B", "B"], "cartesian_positions_angstrom": [[-2.473, 6.77, -15.783], [1.759, 3.78, -15.73], [-4.393, 3.825, -15.698], [-1.304, 3.974, -15.689], [-0.364, 0.981, -15.62], [-4.88, 5.36, -14.897], [0.235, 6.125, -14.797], [-3.84, 6.83, -14.519], [-2.13, 6.806, -14.073], [1.708, 4.108, -13.993], [-1.365, 3.923, -13.97], [-4.377, 3.956, -13.927], [-0.109, 1.042, -13.799], [-4.426, 5.521, -13.248], [-1.625, 5.379, -13.131], [-0.677, 2.523, -13.134], [-2.987, 8.055, -13.09], [0.142, 4.097, -13.06], [-2.979, 4.19, -12.9], [0.063, 3.27, -11.65], [-3.036, 7.607, -11.555], [-4.545, 6.521, -11.527], [-3.112, 3.335, -11.518], [-1.518, 6.505, -11.496], [-1.644, 2.271, -11.457], [-6.14, 4.363, -10.056], [1.532, 5.431, -10.05], [-0.017, 4.341, -10.047], [-4.619, 5.452, -9.99], [-3.087, 4.373, -9.98], [-1.529, 5.427, -9.966], [0.0, 3.261, -8.496], [-3.077, 7.63, -8.49], [-1.545, 2.175, -8.475], [1.544, 2.184, -8.467], [-1.538, 6.532, -8.453], [-3.08, 3.264, -8.456], [-1.539, 1.084, -6.94], [0.004, -0.0, -6.939], [-4.616, 5.445, -6.929], [-0.004, 4.353, -6.94], [-1.541, 5.443, -6.919], [-3.077, 4.354, -6.919], [-1.539, 6.531, -5.383], [-3.078, 3.263, -5.385], [-4.617, 6.531, -5.389], [-3.078, 7.621, -5.393], [-1.539, 2.175, -5.392], [-0.0, 3.265, -5.397], [-3.079, 4.354, -3.848], [-1.539, 5.442, -3.848], [-6.157, 4.354, -3.848], [-4.618, 5.442, -3.848], [0.0, 4.354, -3.848], [-1.539, 1.088, -3.848], [-1.539, 6.531, -2.309], [-3.079, 3.265, -2.309], [-4.618, 6.531, -2.309], [-3.079, 7.619, -2.309], [-1.539, 2.177, -2.309], [0.0, 3.265, -2.309], [-3.079, 4.354, -0.77], [-1.539, 5.442, -0.77], [-6.157, 4.354, -0.77], [-4.618, 5.442, -0.77], [0.0, 4.354, -0.77], [-1.539, 1.088, -0.77], [-1.539, 6.531, 0.77], [-3.079, 3.265, 0.77], [-4.618, 6.531, 0.77], [-3.079, 7.619, 0.77], [-1.539, 2.177, 0.77], [0.0, 3.265, 0.77], [-3.079, 4.354, 2.309], [-1.539, 5.442, 2.309], [-6.157, 4.354, 2.309], [-4.618, 5.442, 2.309], [0.0, 4.354, 2.309], [-1.539, 1.088, 2.309], [-1.539, 6.531, 3.848], [-3.079, 3.265, 3.848], [-4.618, 6.531, 3.848], [-3.079, 7.619, 3.848], [-1.539, 2.177, 3.848], [0.0, 3.265, 3.848], [-3.078, 4.351, 5.392], [-1.54, 5.441, 5.396], [-6.157, 4.354, 5.384], [-4.617, 5.44, 5.385], [0.0, 4.354, 5.39], [-1.539, 1.09, 5.393], [1.541, 2.176, 6.921], [-3.08, 7.618, 6.918], [-1.536, 2.176, 6.939], [0.002, 3.267, 6.929], [-1.544, 6.527, 6.941], [-3.08, 3.26, 6.939], [-4.618, 5.437, 8.454], [0.002, -0.002, 8.454], [0.004, 4.357, 8.469], [-1.538, 1.097, 8.489], [-3.084, 4.347, 8.476], [-1.54, 5.433, 8.496], [-3.068, 7.598, 9.965], [1.53, 2.191, 9.98], [-0.002, 3.269, 9.991], [-1.524, 2.18, 10.058], [-1.557, 6.513, 10.047], [-3.087, 3.247, 10.05], [-3.182, 4.443, 11.454], [-3.058, 8.675, 11.497], [-4.65, 5.505, 11.516], [0.071, 4.337, 11.527], [-1.498, 1.069, 11.555], [-1.477, 5.44, 11.652], [-4.519, 6.358, 12.9], [-1.449, 1.515, 13.09], [-1.397, 6.263, 13.064], [0.199, 3.338, 13.245], [-2.215, 4.69, 13.134], [-3.169, 7.547, 13.133], [-1.651, 3.21, 13.8], [0.239, 1.771, 13.927], [-2.905, 6.09, 13.969], [0.169, 6.275, 13.994], [2.486, 4.621, 14.074], [0.778, 4.642, 14.516], [-4.383, 3.939, 14.805], [-0.263, 3.174, 14.893], [-1.901, 3.148, 15.621], [-2.844, 6.141, 15.691], [0.223, 1.638, 15.699], [0.22, 5.943, 15.729], [2.141, 4.584, 15.784], [-2.429, 4.583, 16.498], [-3.511, 7.513, 16.643], [-4.413, 5.982, 16.531], [-1.295, 5.95, 16.609], [-1.343, 1.708, 16.63], [-1.848, 7.504, 17.374], [-3.92, 4.567, 17.479], [0.195, 3.867, 17.488], [-1.373, 1.653, 18.334], [-3.322, 7.514, 18.406], [-2.295, 4.581, 18.289], [-1.35, 6.115, 18.393], [-4.453, 6.108, 18.304], [2.322, 4.58, 19.283], [-1.784, 3.161, 19.163], [0.164, 6.11, 19.267], [0.189, 1.758, 19.179], [-2.913, 6.005, 19.236], [-0.31, 3.148, 20.194], [0.697, 4.565, 20.089], [-4.422, 3.868, 20.087], [-2.882, 6.062, 20.94], [-1.975, 3.155, 20.925], [2.183, 4.581, 21.076], [0.242, 1.592, 20.962], [0.204, 5.975, 21.04]]}, "structure_relaxed_in_r2scan": {"lattice_angstrom": [[3.079, 4.354, 0.0], [-6.157, 4.354, 0.0], [-0.002, -2.177, 37.574]], "species": ["B", "B", "B", "B", "B", "B", "Y", "B", "B", "B", "B", "B", "B", "B", "B", "B", "B", "B", "B", "C", "C", "Si", "C", "Si", "Si", "Si", "C", "Si", "C", "Si", "C", "C", "C", "Si", "Si", "Si", "C", "C", "Si", "C", "Si", "C", "Si", "Si", "C", "Si", "C", "Si", "C", "Si", "C", "Si", "C", "Si", "C", "Si", "C", "Si", "C", "Si", "C", "Si", "C", "Si", "C", "Si", "C", "Si", "C", "Si", "C", "Si", "C", "Si", "C", "Si", "C", "Si", "C", "Si", "C", "Si", "C", "Si", "C", "Si", "C", "Si", "C", "Si", "C", "Si", "C", "Si", "C", "Si", "C", "C", "Si", "Si", "C", "Si", "C", "C", "Si", "C", "Si", "Si", "C", "Si", "Si", "C", "Si", "C", "C", "B", "B", "B", "B", "B", "B", "B", "B", "B", "B", "B", "B", "Y", "B", "B", "B", "B", "B", "B", "B", "B", "B", "B", "B", "B", "B", "Y", "B", "B", "B", "B", "B", "B", "B", "B", "B", "B", "B", "B", "Y", "B", "B", "B", "B", "B"], "cartesian_positions_angstrom": [[-2.413, 6.744, -15.777], [1.737, 3.808, -15.721], [-4.402, 3.844, -15.717], [-1.353, 3.887, -15.687], [-0.315, 0.961, -15.614], [-4.835, 5.373, -14.882], [0.22, 6.095, -14.84], [-3.806, 6.843, -14.534], [-2.122, 6.783, -14.062], [1.716, 4.095, -13.989], [-1.431, 3.882, -13.966], [-4.341, 3.94, -13.945], [-0.061, 1.04, -13.788], [-4.378, 5.499, -13.239], [-1.597, 5.362, -13.125], [-0.679, 2.495, -13.144], [-2.974, 8.036, -13.082], [0.108, 4.086, -13.064], [-2.987, 4.195, -12.899], [0.073, 3.26, -11.659], [-3.025, 7.59, -11.545], [-4.534, 6.509, -11.529], [-3.112, 3.339, -11.505], [-1.502, 6.494, -11.485], [-1.636, 2.282, -11.452], [-6.136, 4.354, -10.058], [1.533, 5.423, -10.045], [-0.019, 4.335, -10.037], [-4.621, 5.454, -9.987], [-3.093, 4.373, -9.973], [-1.528, 5.421, -9.957], [-0.002, 3.254, -8.488], [-3.078, 7.628, -8.489], [-1.546, 2.171, -8.471], [1.543, 2.182, -8.467], [-1.537, 6.533, -8.45], [-3.077, 3.262, -8.452], [-1.541, 1.077, -6.937], [0.005, -0.003, -6.939], [-4.615, 5.443, -6.929], [-0.008, 4.35, -6.937], [-1.542, 5.442, -6.916], [-3.077, 4.351, -6.918], [-1.541, 6.53, -5.384], [-3.08, 3.262, -5.381], [-4.616, 6.528, -5.391], [-3.079, 7.62, -5.39], [-1.541, 2.174, -5.393], [0.0, 3.261, -5.392], [-3.079, 4.354, -3.848], [-1.539, 5.442, -3.848], [-6.157, 4.354, -3.848], [-4.618, 5.442, -3.848], [0.0, 4.354, -3.848], [-1.539, 1.088, -3.848], [-1.539, 6.531, -2.309], [-3.079, 3.265, -2.309], [-4.618, 6.531, -2.309], [-3.079, 7.619, -2.309], [-1.539, 2.177, -2.309], [0.0, 3.265, -2.309], [-3.079, 4.354, -0.77], [-1.539, 5.442, -0.77], [-6.157, 4.354, -0.77], [-4.618, 5.442, -0.77], [0.0, 4.354, -0.77], [-1.539, 1.088, -0.77], [-1.539, 6.531, 0.77], [-3.079, 3.265, 0.77], [-4.618, 6.531, 0.77], [-3.079, 7.619, 0.77], [-1.539, 2.177, 0.77], [0.0, 3.265, 0.77], [-3.079, 4.354, 2.309], [-1.539, 5.442, 2.309], [-6.157, 4.354, 2.309], [-4.618, 5.442, 2.309], [0.0, 4.354, 2.309], [-1.539, 1.088, 2.309], [-1.539, 6.531, 3.848], [-3.079, 3.265, 3.848], [-4.618, 6.531, 3.848], [-3.079, 7.619, 3.848], [-1.539, 2.177, 3.848], [0.0, 3.265, 3.848], [-3.079, 4.351, 5.394], [-1.538, 5.439, 5.393], [-6.158, 4.353, 5.384], [-4.618, 5.439, 5.381], [0.001, 4.35, 5.392], [-1.541, 1.089, 5.39], [1.541, 2.173, 6.919], [-3.08, 7.616, 6.914], [-1.535, 2.172, 6.939], [0.003, 3.264, 6.929], [-1.546, 6.524, 6.939], [-3.081, 3.253, 6.936], [-4.617, 5.437, 8.452], [0.002, 0.001, 8.448], [0.004, 4.358, 8.467], [-1.539, 1.097, 8.49], [-3.085, 4.346, 8.47], [-1.54, 5.429, 8.49], [-3.067, 7.598, 9.955], [1.526, 2.195, 9.972], [-0.003, 3.275, 9.986], [-1.518, 2.176, 10.059], [-1.559, 6.511, 10.037], [-3.085, 3.245, 10.046], [-3.175, 4.46, 11.452], [-3.042, 8.67, 11.483], [-4.652, 5.515, 11.505], [0.084, 4.331, 11.527], [-1.486, 1.058, 11.546], [-1.466, 5.438, 11.66], [-4.527, 6.373, 12.898], [-1.436, 1.506, 13.082], [-1.432, 6.265, 13.064], [0.24, 3.324, 13.24], [-2.22, 4.672, 13.144], [-3.137, 7.54, 13.125], [-1.601, 3.218, 13.788], [0.276, 1.766, 13.945], [-2.972, 6.06, 13.966], [0.176, 6.274, 13.99], [2.495, 4.608, 14.062], [0.812, 4.668, 14.533], [-4.4, 3.919, 14.841], [-0.218, 3.198, 14.882], [-1.856, 3.139, 15.614], [-2.894, 6.065, 15.688], [0.215, 1.669, 15.717], [0.197, 5.986, 15.721], [2.204, 4.569, 15.778], [-2.385, 4.547, 16.521], [-3.452, 7.501, 16.608], [-4.444, 6.012, 16.571], [-1.317, 5.985, 16.574], [-1.362, 1.669, 16.635], [-1.847, 7.49, 17.438], [-3.92, 4.553, 17.455], [0.208, 3.86, 17.486], [-1.336, 1.678, 18.334], [-3.388, 7.504, 18.382], [-2.342, 4.555, 18.323], [-1.318, 6.042, 18.364], [-4.441, 6.037, 18.349], [2.276, 4.555, 19.252], [-1.849, 3.151, 19.192], [0.177, 6.038, 19.226], [0.221, 1.688, 19.21], [-2.876, 6.031, 19.241], [-0.308, 3.136, 20.134], [0.697, 4.553, 20.118], [-4.41, 3.86, 20.089], [-2.902, 6.022, 20.94], [-1.913, 3.146, 20.966], [2.233, 4.546, 21.053], [0.222, 1.632, 21.0], [0.174, 6.011, 21.004]]}}], "notes_on_the_results": {"notes": ["the search could add or remove atoms at the chemical potentials given, as if from a reservoir, and the interface energy includes what that gained; had the two crystals been their only source, with pure elements left over, the same cells would give 2.54 J/m², or less if those elements reacted in turn"]}, "run_times": ["structure search with the learned potential PET-MAD (160 atoms): 562 s on 16 vCPUs (Intel Xeon).", "r²SCAN relaxation in our DFT code (160 atoms): 267 s on 16 vCPUs (Intel Xeon).", "r²SCAN single point in our DFT code (160 atoms): 355 s on 16 vCPUs (Intel Xeon)."]}